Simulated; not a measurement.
{"guest": "H", "face": "θ-CuAl₂(001)", "about": "H on the face and between the atoms under it. That bears on whether it gathers at the face of a growing film of CuAl2, or is buried in it. The face was cut from the crystal with a = 6.04, c = 4.87 Å, with Al outermost.", "coverage": "7 H atoms in the cell, or 9.6 on each nm². One goes under the face while the others stay on their sites.", "method": "Plane-wave PAW DFT in VASP 6.6.1, with its usual datasets at 450 eV. rev-vdW-DF2 made the structures, from the proposals of the learned potential PET-MAD. RPBE, BEEF-vdW and r²SCAN+rVV10 are single points on those, with all lengths scaled to each one's own lattice. The face is an ideal one, in a small cell with no other defect, and energies are electronic unless they say otherwise. The slab is Al48Cu20, 11.9 Å thick with its lowest 24 atoms held, in a cell of 0.73 nm² by 25.7 Å. Its k-mesh is 3×3 for structures and 4×4 shifted for energies, which are extrapolated from a Gaussian smearing of 0.2 eV, and have a dipole correction. The slab's runs have no spin, and each state was tested for a magnet from one start in rev-vdW-DF2. Against rev-vdW-DF2's, lengths are +1.1% in RPBE, +0.4% in BEEF-vdW, -1.1% in r²SCAN+rVV10. A depth is measured from the surface that a ball of radius 4 Å traces as it rolls over the film's nuclei. An atom is on the face where that is negative, shallow down to 2.15 Å, and deep from there to 5 Å.", "search": "PET-MAD relaxed 64 layers on the lone atom's sites, and DFT 3 of them. The layer is the lowest whose atoms all stay apart and on the face. The atom that goes under is PET-MAD's most weakly bound, among those whose removal moves no other by over 0.9 Å, if there are any. PET-MAD relaxed 480 starts of that atom, on the face and under it, and found 92 minima that leave the other atoms on their sites. DFT relaxed the lowest few of each zone, and also started in up to three shallow holes where PET-MAD has no minimum. A zone's state is the lowest that ended there. Any structure in which whole planes of the film had slid was set aside, even if lower, since these values are for the unfaulted film. PET-MAD then tried 96 bands between near minima, and 48 pushes of the atom. A top is the highest saddle that DFT converged on the lowest route that was found between two states, and was followed down on both sides. A route may begin at any site on the face whose depth is less than −0.8 Å, since moves along the face are taken to be easier. A lower state or route may exist, and a hop this near the face needn't have the bulk's barrier. Last, as a test, each buried state with a film atom over 0.6 Å off its clean site was shaken at random, by about 0.08 Å an atom, and relaxed again. One such shake can miss an unstable state.", "known_errors": ["Our check against measurements, mostly quoted ones, had only lone atoms in pure metals, with no halogen and only two on a lattice site. It added the interstitials' zero-point energies. For the deepest H's energy against the enthalpy of solution in the bulk, in 14 cases (H), rev-vdW-DF2 was off by a mean 0.11 eV (24% of their mean size), and by 21% in the changes between them, which met our mark. The first figure is 42% in RPBE, 52% in BEEF-vdW and 23% in r²SCAN+rVV10. For the face's state against the deepest, beside the enthalpy of segregation, in 15 cases (C, S, Si and H), rev-vdW-DF2 was off by a mean 0.29 eV (23% of their mean size), and by 56% in the changes between them, which missed our mark. The first figure is 25% in RPBE, 25% in BEEF-vdW and 30% in r²SCAN+rVV10. Those on a lattice site were off by 0.70 eV (50%) and 0.75 eV (79%), against measurements that we had marked beforehand as weak.", "For the barriers against measured ones, most of which are of diffusion in the bulk and were set beside the inner hop's, in 15 cases (C, H, N and O), rev-vdW-DF2 was off by a mean 0.24 eV (18% of their mean size), and by 34% in the changes between them, which missed our mark. The first figure is 17% in RPBE, 19% in BEEF-vdW and 19% in r²SCAN+rVV10.", "In random samples, the differences between a case's states and tops moved by a mean 0.01 eV (1% of their mean size) and at most 0.10 eV, in 174 cases, with two more k-points each way in rev-vdW-DF2. Lone atoms' formation energies then moved by a mean 0.01 eV (1% of their mean size) and at most 0.14 eV, in 171 cases. The Bader charges' grid wasn't tested.", "Our DFT code, a second code with its own datasets, differed on the energies between states and tops by a mean 0.02 eV (1% of their mean size) and at most 0.14 eV, in 122 cases, and in r²SCAN+rVV10 by a mean 0.02 eV (1% of their mean size) and at most 0.15 eV, in 122 cases. It didn't repeat the formation energies.", "On lattice sites, a larger slab moved those differences in rev-vdW-DF2 by a mean 0.11 eV (13% of their mean size) and at most 0.53 eV, in 18 cases, and the formation energies by a mean 0.09 eV (5% of their mean size) and at most 0.59 eV, in 20 cases.", "Between the atoms, a larger slab moved those differences in rev-vdW-DF2 by a mean 0.08 eV (4% of their mean size) and at most 0.37 eV, in 9 cases, and the formation energies by a mean 0.05 eV (4% of their mean size) and at most 0.20 eV, in 9 cases.", "With three times the starts, on the same potential, 1 of 119 states and 1 of 15 tops were new or over 0.05 eV lower."], "states": {"on the face": {"mean_formation_energy_eV": {"from": "½ H2, in the gas", "rev-vdW-DF2": -0.08, "RPBE": 0.03, "BEEF-vdW": -0.01, "r²SCAN+rVV10": -0.11, "range": "0.14 eV, of values near zero", "signs": "too near zero to tell"}, "in_rev-vdW-DF2": {"depth_Å": -1.61, "height_over_the_clean_face's_outermost_atoms_Å": 1.86, "nearest_neighbours_Å": {"Al": [1.61]}, "nearest_other_guest_Å": 2.55, "bader_charge_e": -0.65, "largest_move_of_a_film_atom_Å": 0.57, "strain_energy_of_the_film_without_its_guests_on_the_structures_mesh_eV": 1.17, "wavenumbers_cm-1": "395 478 1755", "it_and_its_neighbours_Å": "H 0.00 0.00 1.86; Al 0.05 -0.64 0.39; H 0.06 2.37 0.92; H -4.02 -2.26 0.84; H 2.28 -2.23 1.98; H 2.31 2.24 1.92; H -3.95 0.00 1.93; H -3.96 2.23 0.88"}}, "shallow": {"energy_over_that_on_the_face_eV": {"rev-vdW-DF2": 0.27, "RPBE": 0.32, "BEEF-vdW": 0.36, "r²SCAN+rVV10": 0.23, "range": "0.13 eV, 44% of their mean size", "signs": "agree"}, "in_rev-vdW-DF2": {"depth_Å": 1.33, "height_over_the_clean_face's_outermost_atoms_Å": -1.57, "nearest_neighbours_Å": {"Al": [1.7, 1.73, 2.12]}, "nearest_other_guest_Å": 2.35, "bader_charge_e": -0.91, "largest_move_of_a_film_atom_Å": 0.63, "strain_energy_of_the_film_without_its_guests_on_the_structures_mesh_eV": 1.33, "wavenumbers_cm-1": "569 898 1630", "it_and_its_neighbours_Å": "H 0.00 0.00 -1.57; Al -0.05 -1.43 -2.48; Al -0.08 1.63 -2.15; Al 1.51 -0.06 -0.08; H 4.12 -4.24 0.94; H 0.04 -0.13 0.77; H -2.16 -0.17 2.05; H -2.20 -4.22 1.95; H 0.13 2.08 1.98; H 0.08 -4.25 0.90"}}, "deep": {"energy_over_that_on_the_face_eV": {"rev-vdW-DF2": 0.4, "RPBE": 0.46, "BEEF-vdW": 0.51, "r²SCAN+rVV10": 0.47, "range": "0.11 eV, 24% of their mean size", "signs": "agree"}, "in_rev-vdW-DF2": {"depth_Å": 4.34, "height_over_the_clean_face's_outermost_atoms_Å": -4.63, "nearest_neighbours_Å": {"Al": [1.65, 1.66]}, "nearest_other_guest_Å": 5.67, "bader_charge_e": -0.88, "largest_move_of_a_film_atom_Å": 0.68, "strain_energy_of_the_film_without_its_guests_on_the_structures_mesh_eV": 1.3, "wavenumbers_cm-1": "186 475 2011", "it_and_its_neighbours_Å": "H 0.00 0.00 -4.63; Al 1.65 0.01 -4.61; Al -1.65 0.00 -4.69; H -0.16 0.04 1.03; H -4.23 4.15 0.92; H 2.11 4.17 2.10; H 2.09 0.06 2.00; H -4.15 -2.15 2.00; H -4.16 0.08 0.95"}}}, "barriers": {"rates": "By transition-state theory for one atom, at kT/h over the highest in free energy of the top and the two states, with no tunnelling or count of equivalent paths. Only that atom vibrates, harmonically and as in rev-vdW-DF2, with modes under 50 cm⁻¹ raised to that. At a top it has the two modes across its own motion.", "°C": [200, 300, 400], "from the face to the shallow state": {"route": "PET-MAD's route has 3 saddles, of which DFT tried the highest 3. DFT tried the tops of 3 routes.", "inward": {"barrier_eV": {"rev-vdW-DF2": 0.68, "RPBE": 0.68, "BEEF-vdW": 0.74, "r²SCAN+rVV10": 0.71, "range": "0.06 eV, 9% of their mean size"}, "rev-vdW-DF2_zero_point_change_to_the_top_eV": -0.06, "rev-vdW-DF2_prefactor_at_300_°C_per_s": "7.0e+12", "log10_rate_constant_per_s": {"rev-vdW-DF2": [6.2, 7.4, 8.2], "RPBE": [6.2, 7.4, 8.3], "BEEF-vdW": [5.6, 6.9, 7.8], "r²SCAN+rVV10": [5.9, 7.2, 8.0], "range": [0.6, 0.5, 0.5]}}, "outward": {"barrier_eV": {"rev-vdW-DF2": 0.42, "RPBE": 0.36, "BEEF-vdW": 0.37, "r²SCAN+rVV10": 0.48, "range": "0.12 eV, 29% of their mean size"}, "rev-vdW-DF2_zero_point_change_to_the_top_eV": -0.09, "rev-vdW-DF2_prefactor_at_300_°C_per_s": "1.1e+13", "log10_rate_constant_per_s": {"rev-vdW-DF2": [9.5, 10.2, 10.7], "RPBE": [10.1, 10.7, 11.1], "BEEF-vdW": [10.0, 10.5, 11.0], "r²SCAN+rVV10": [8.8, 9.6, 10.2], "range": [1.3, 1.1, 0.9]}}, "top_in_rev-vdW-DF2": {"depth_Å": 0.7, "height_over_the_clean_face's_outermost_atoms_Å": -0.9, "nearest_neighbours_Å": {"Al": [1.92, 1.92, 2.01, 2.12]}, "nearest_other_guest_Å": 2.86, "bader_charge_e": -1.02, "largest_move_of_a_film_atom_Å": 0.56, "strain_energy_of_the_film_without_its_guests_on_the_structures_mesh_eV": 1.09, "wavenumbers_cm-1": "671 941", "it_and_its_neighbours_Å": "H 0.00 0.00 -0.90; Al 0.04 -1.23 -2.36; Al 0.01 1.51 -2.08; Al 1.70 -0.04 0.16; Al -1.74 -0.01 0.32; H 4.21 -4.18 0.93; H 1.23 -0.25 1.67; H -1.52 -0.15 1.89; H -2.10 -4.15 1.93; H 0.13 2.16 1.96; H 0.18 -4.18 0.91"}, "minima_on_its_two_sides_in_rev-vdW-DF2": {"outer": {"is": "with a further guest on another site", "depth_Å": -0.34, "eV_against_the_top_on_the_structures_mesh": -0.52}, "inner": {"is": "shallow", "depth_Å": 1.28, "eV_against_the_top_on_the_structures_mesh": -0.39}}}, "from the shallow state to the deep state": {"route": "PET-MAD's route has 10 saddles, of which DFT tried the highest 4. DFT tried the tops of 3 routes.", "inward": {"no_single_barrier_or_rate": "In rev-vdW-DF2 on the structures' mesh, the route passes a minimum 0.22 eV under this state, at a depth of -1.6 Å, from which it has to climb 0.70 eV. That minimum would hold the atom, and the top's height wouldn't give the time that this way takes.", "top_over_this_state_eV": {"rev-vdW-DF2": 0.55, "RPBE": 0.47, "BEEF-vdW": 0.47, "r²SCAN+rVV10": 0.63, "range": "0.16 eV, 30% of their mean size"}}, "outward": {"no_single_barrier_or_rate": "In rev-vdW-DF2 on the structures' mesh, the route passes a minimum 0.39 eV under this state, at a depth of -1.6 Å, from which it has to climb 0.79 eV. That minimum would hold the atom, and the top's height wouldn't give the time that this way takes.", "top_over_this_state_eV": {"rev-vdW-DF2": 0.42, "RPBE": 0.33, "BEEF-vdW": 0.33, "r²SCAN+rVV10": 0.39, "range": "0.09 eV, 24% of their mean size"}}, "top_in_rev-vdW-DF2": {"depth_Å": 0.07, "height_over_the_clean_face's_outermost_atoms_Å": -0.07, "nearest_neighbours_Å": {"Al": [1.74, 2.09], "Cu": [2.0]}, "nearest_other_guest_Å": 2.55, "bader_charge_e": -0.74, "largest_move_of_a_film_atom_Å": 0.94, "strain_energy_of_the_film_without_its_guests_on_the_structures_mesh_eV": 1.21, "wavenumbers_cm-1": "624 1183", "it_and_its_neighbours_Å": "H 0.00 0.00 -0.07; Al 1.20 -1.08 0.58; Cu 1.32 1.26 -0.89; Al -0.77 1.87 0.44; H 3.42 3.54 0.92; H 1.11 -1.13 2.17; H -1.98 -1.03 1.70; H -2.89 3.56 1.89; H -0.66 1.39 1.96; H -0.66 3.61 0.91"}, "minima_on_its_two_sides_in_rev-vdW-DF2": {"outer": {"is": "with a further guest on another site", "depth_Å": -0.35, "eV_against_the_top_on_the_structures_mesh": -0.69}, "inner": {"is": "with a further guest on another site", "depth_Å": -0.46, "eV_against_the_top_on_the_structures_mesh": -0.52}}}}, "doubts": ["Some of these results are doubtful; see the notes after them."], "notes_on_the_results": {"doubts": ["The top before the deep state has a minimum on its outer side that lies 0.12 eV under that side's state, so the barrier from there is that much higher.", "The top before the deep state has a minimum on its inner side that lies 0.13 eV under that side's state, so the barrier from there is that much higher."]}, "run_times": ["rev-vdW-DF2 single points on a crystal at several volumes in VASP (6 atoms): 532 s on 16 vCPUs (AMD EPYC).", "RPBE single points on a crystal at several volumes in VASP (6 atoms): 125 s on 16 vCPUs (AMD EPYC).", "BEEF-vdW single points on a crystal at several volumes in VASP (6 atoms): 625 s on 16 vCPUs (AMD EPYC).", "r²SCAN+rVV10 single points on a crystal at several volumes in VASP (6 atoms): 693 s on 16 vCPUs (AMD EPYC).", "a search with the learned potential PET-MAD, 9 runs (68 to 75 atoms): 23 to 5,261 s each on 16 vCPUs (AMD EPYC, Intel Xeon).", "rev-vdW-DF2 relaxation of a slab in VASP, with the learned potential PET-MAD choosing the steps, 25 runs (68 to 75 atoms): 238 to 1,546 s each on 16 vCPUs (AMD EPYC, Intel Xeon).", "rev-vdW-DF2 single point on a slab in VASP, with Bader's charges by critic2, 10 runs (68 to 75 atoms): 334 to 782 s each on 16 vCPUs (AMD EPYC, Intel Xeon).", "RPBE, BEEF-vdW and r²SCAN+rVV10 single points on a slab in VASP, 6 runs (68 to 75 atoms): 2,288 to 4,291 s each on 16 vCPUs (AMD EPYC, Intel Xeon).", "rev-vdW-DF2 test for spin in VASP (68 atoms): 2,000 s on 16 vCPUs (AMD EPYC).", "rev-vdW-DF2 test for spin, force constants of a guest, and single point without it in VASP, 5 runs (75 atoms): 1,518 to 2,392 s each on 16 vCPUs (AMD EPYC).", "rev-vdW-DF2 search for a saddle in VASP, with the learned potential PET-MAD choosing the steps, 11 runs (75 atoms): 749 to 2,028 s each on 16 vCPUs (AMD EPYC, Intel Xeon).", "rev-vdW-DF2 relaxations from a saddle's two sides in VASP, with the learned potential PET-MAD choosing the steps, 2 runs (75 atoms): 2,704 to 3,194 s each on 16 vCPUs (AMD EPYC, Intel Xeon).", "rev-vdW-DF2 relaxation of a molecule, and its single points in four functionals, in VASP (2 atoms): 132 s on 16 vCPUs (AMD EPYC)."]}